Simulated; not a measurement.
{"formula": "Ba2Zn2Bi2O", "space_group": "P6_3/mmc", "property": "band gap", "method": {"name": "HSE06, without phonons or spin–orbit coupling, but for the values that name the coupling", "program": "dft"}, "notes": ["The change that spin–orbit coupling makes to the gap is from HSE06 made self-consistent with it.", "In our tests on 16 gaps under 4 eV, HSE06 with the coupling was 0.2 eV narrower than measured on average, and it can be 1 eV narrower in an ionic crystal."], "caution": "Some of these results are doubtful; see the notes after them.", "values": {"band_gap_eV": 0.36, "gap_type": "direct", "valence_top_at": "Γ", "conduction_bottom_at": "Γ", "least_direct_gap_eV": 0.36, "band_gap_with_spin_orbit_eV": 0.0}, "structure": {"cell": {"a": 4.666, "c": 20.284}, "sites": [["Ba", "2a", 0, 0, 0], ["Ba", "2b", 0, 0, 0.25], ["Zn", "4f", "1/3", "2/3", 0.1515], ["Bi", "4f", "1/3", "2/3", 0.6126], ["O", "2c", "1/3", "2/3", 0.25]], "relaxed_in": "r²SCAN+rVV10", "starting_structure": "a guess, made by putting other elements into another crystal's structure, and relaxing or resizing it with learned potentials"}, "ground_state": {"method": "r²SCAN+rVV10", "program": "dft", "energy_above_hull_meV_per_atom": 0, "band_gap_eV": 0.1, "band_gap_with_spin_orbit_eV": 0.0, "magnetic_order": "none"}, "notes_on_the_results": {"notes": ["With the coupling, any gap is under 0.05 eV."], "on_the_method": {"known_error": "In our tests on 27 semiconductors to which it gave under 1 eV, HSE06 missed the measured gap by 0.2 eV on average."}}, "run_times": {"this_property": ["HSE06 single point (14 atoms, 72 k-points): 32 s on 16 vCPUs (AMD EPYC).", "HSE06 single point with band energies, 3 runs (14 atoms): from 28 s (25 k-points, bands at 3 k-points) to 60 s (25 k-points, bands at 1 k-point) on 16 vCPUs, summing to 2.2 min.", "HSE06+SOC single point with band energies, 3 runs (14 atoms, 25 k-points): from 2.3 min (bands at 3 k-points) to 2.5 min (bands at 6 k-points) on 32 vCPUs (AMD EPYC), summing to 7.2 min.", "Together these used 4.6 vCPU-hours."]}}